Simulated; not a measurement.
{"formula": "Ta4Nb3Au", "space_group": "Pmmm", "property": "optical response and colour of a metal", "method": {"name": "r²SCAN", "program": "dft", "known_error": "In our tests on 21 metals, its reflectance near 633 nm missed the measured one by 4 percentage points in the median, but by 19 to 28 in copper, TiN and AuAl₂, and in an earlier test by 38 in VN."}, "notes": ["The spectrum is that of independent particles, without local fields or spin–orbit coupling. The free electrons' damping isn't calculated, but taken as 0.1 eV. The transitions between bands are smeared by 0.1 eV, and their lifetimes, which would smooth peaks and dips, are left out.", "A reflectance is a flat surface's at normal incidence, and the colour is that of its mirror reflection in daylight. They and ε are means over polarisations. The film is free-standing and has that mean ε, and the sunlight is AM1.5G. The sphere is far smaller than the wavelength, and a value for a range is a mean over photon energy.", "The lowest plasmon is taken as the first energy at which ε₁ rises through zero with an ε₂ under 2, or under 5 if that zero is sharp. The strongest peak of energy loss can lie far higher. Over 8 eV ε₁ often grazes zero, so the plasmon can be many eV wide, and another zero could have counted. Its energy hasn't been tested against measurement."], "values": {"unscreened_plasma_energy_of_free_electrons_eV": 5.17, "least_unscreened_plasma_energy_over_polarisations_eV": 4.43, "polarisation_of_plasmon_and_onset": "along a", "lowest_plasmon_eV": 20.91, "interband_onset_eV": null, "reflectance_percent": {"450 nm": 52, "550 nm": 57, "633 nm": 64, "650 nm": 65}, "permittivity_at_633_nm": {"ε1": -8.9, "ε2": 21}, "interband_ε2": {"0.5 eV": 117, "0.75 eV": 86, "1 eV": 54, "1.25 eV": 38, "1.5 eV": 30, "2 eV": 20, "3 eV": 15, "5 eV": 16}, "plasmonic_quality_−ε1/ε2_at_633_nm": 0.43, "colour_CIELAB": {"L*": 81, "a*": 2, "b*": 6, "C*": 7}, "sunlight_absorbed_by_an_opaque_piece_percent": 33, "daylight_through_a_10_nm_film_percent": 23, "width_of_hyperbolic_range_eV": 0.0, "absorption_of_a_small_sphere_in_water_um2_per_um3": {"400 to 700 nm": 15, "700 to 1350 nm": 3.6}, "mean_interband_ε2_from_800_to_2500_nm": 61}, "structure": {"cell": {"a": 3.367, "b": 4.685, "c": 9.037}, "sites": [["Ta", "1a", 0, 0, 0], ["Ta", "1c", 0, 0, 0.5], ["Ta", "2r", 0, 0.5, 0.2457], ["Nb", "1f", 0.5, 0.5, 0], ["Nb", "2s", 0.5, 0, 0.2551], ["Au", "1h", 0.5, 0.5, 0.5]], "relaxed_in": "r²SCAN", "starting_structure": "a calculated one from the Alexandria database"}, "ground_state": {"method": "r²SCAN", "program": "dft", "energy_above_hull_meV_per_atom": 42, "magnetic_order": "none"}, "notes_on_the_results": {"notes": ["The free electrons' plasma energy is 5.17 eV (5.9 along a, 5.1 along b and 4.4 along c). The plasmon is given for light polarised along a, where the crystal conducts best. That polarisation's ε₁ first rises through zero at 3.51 eV, but with an ε₂ of 13 that is too damped to count as a plasmon. The lowest zero that is sharp, or has little loss, is the plasmon at 20.91 eV.", "For light polarised along a, the ε₂ of the transitions between bands is already over 1 at 0.3 eV, the lowest energy that is looked at, so no onset is given. A clear window, in which it stays under 1 just above the plasmon, is looked for only where the plasmon lies under 5 eV.", "At 633 nm, depending on the polarisation, it reflects 65% along a, 60% along b and 65% along c, a contrast of 5 points.", "The absorption of a small sphere of it in water has no strong, clear peak between 0.5 and 5 eV, but rises to 34 μm² per μm³ by 5 eV. The sphere's plasmon needs ε₁ near −3.5 and a small ε₂.", "From 3.65 eV to 4.75 eV, ε₁ is negative for one polarisation and positive for another, and that is the widest of several such stretches. But to count as hyperbolic it has to be larger in size than ε₂ in both, and no such range is 0.05 eV wide. Within that stretch it comes nearest at 4.43 eV, where ε is 0.30 + 15i along a, 0.96 + 15i along b and −1.0 + 15i along c."]}, "run_times": {"this_property": ["r²SCAN single point with independent-particle optics (8 atoms, 420 k-points, 210-point k-mesh for the optics, 135 bands, k·p interpolation between the k-points): 97 s on 4 vCPUs (AMD EPYC)."]}}